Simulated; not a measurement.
{"material": "Mg₀.₀₆₂₅Zn₀.₉₃₇₅O/Mg₀.₂₅Zn₀.₇₅O on Mg₀.₀₆₂₅Zn₀.₉₃₇₅O(0001)", "family": "junctions of wurtzite nitrides and oxides", "design": {"substrate": "Mg0.0625Zn0.9375O", "face": "0001", "first": "Mg0.0625Zn0.9375O", "second": "Mg0.25Zn0.75O"}, "junction": "Mg₀.₀₆₂₅Zn₀.₉₃₇₅O/Mg₀.₂₅Zn₀.₇₅O on Mg₀.₀₆₂₅Zn₀.₉₃₇₅O(0001)", "substrate": "Mg0.0625Zn0.9375O", "face": "0001", "method": "VASP. Each layer is strained to the substrate's lattice and relaxed in r²SCAN+rVV10. Its band edges are HSE06's, plus the shift that spin–orbit coupling gives the valence edge in r²SCAN. A superlattice of the two, relaxed in r²SCAN, lines them up. An alloy's conduction edge is the centre of its lowest unfolded valley.", "check_against_measurements": {"summary": "Against ten measured wurtzite junctions, all with GaN or ZnO as one side, changes in the barrier for holes were worse than predicting none. That comes from ScAlN on GaN, which missed a second-hand value (Jin et al., 2020, as quoted by Lonergan et al., 2026) by 0.79 eV. Our DFT code gives the same barrier within 0.01, and the cause is unchecked. Scandium was left out of these rules after that was seen. The other nine missed by 0.07 on average, where their measured barriers average only 0.11 and none is over 0.25, so they miss the bar too. Of four barriers for electrons, two came out at about half the measured value, and one at over twice it. Larger barriers are unchecked, and the gaps weren't scored.", "properties": {"barrier for electrons": {"bar": "missed, with only four measured junctions against the six needed, which were 0.18 eV off on barriers that average 0.33", "least_change_taken_as_resolved": "0.35 eV"}, "barrier for holes": {"bar": "missed, with an error in a change of 0.25 eV, or 0.09 without one junction with scandium, where predicting no change has 0.17 and the bar is half of that", "least_change_taken_as_resolved": "0.35 eV"}}, "failed": {"barrier for holes, counting one junction with scandium, which was then left out of the family": "an error in a change of 0.25 eV, against a bar of 0.09 and 0.17 for predicting no change"}}, "limits": "The atoms are at rest and the interfaces abrupt. Each layer is taken as coherent and uniform, whether or not it could be grown so. This method's gaps are mostly too small, by up to about 0.3 eV in cubic III–V compounds, 0.5 in cubic II–VI ones and 0.9 in ZnO, so it can close a narrow gap that is really open. On this polar face the layers' polarisation gives them fields. The barriers are the steps at the interfaces, without those. An alloy's small cell can split its top valence bands without any strain, which lifts its valence edge. The small cell also mixes the valleys, so the conduction edge can lie 0.3 eV above the cell's lowest level, and is then uncertain by about 0.1. The line-up is the mean over two cuts of the alloy's cell, of which the first is shown.", "definition": "A barrier is the step in energy that a carrier meets in passing from the first layer into the second, as the mean of the superlattice's two interfaces. For electrons it is the second layer's conduction edge less the first's, and for holes the first layer's valence edge less the second's.", "barriers_eV": {"HSE06": {"electrons": 0.263, "holes": 0.162}, "HSE06 with spin–orbit coupling": {"electrons": 0.263, "holes": 0.169}}, "alignment_as_calculated": "of type I, with both carriers in the first layer, though its smaller barrier is near enough to zero for the method's error to change the type", "fields_along_0001_in_the_superlattices_layers_MV_per_cm": [-0.5, 0.7], "first_layer": {"material": "Mg0.0625Zn0.9375O", "cell": "one special quasirandom structure of 32 atoms", "unstrained_a_by_Vegards_law_A": 3.229, "mean_strain_in_plane_percent": 0.0, "strain_along_growth_axis_percent": -0.12, "mean_tensile_stress_in_plane_GPa": -0.2, "mean_bond_lengths_A": {"Mg–O": 1.957, "Zn–O": 1.97}, "band_gap_eV": {"HSE06": 2.628, "HSE06 with spin–orbit coupling": 2.606}, "HSE06_valleys_above_conduction_edge_eV": {"Γ": [0.0], "U": [4.74, 4.74, 4.74], "M": [5.28, 5.28, 5.28], "K": [6.7]}, "r2SCAN_splitting_of_top_two_valence_bands_by_strain_and_the_cells_low_symmetry_eV": 0.035, "structure_before_relaxing": {"cell_A": [[6.458, 0.0, 0.0], [-3.229, 5.593, 0.0], [0.0, 0.0, 10.426]], "symbols": ["Mg", "O", "Zn", "O", "Zn", "O", "Zn", "O", "Zn", "O", "Zn", "O", "Zn", "O", "Zn", "O", "Zn", "O", "Zn", "O", "Zn", "O", "Zn", "O", "Zn", "O", "Zn", "O", "Zn", "O", "Zn", "O"], "positions_A": [[0.0, 1.864, 1.303], [0.0, 1.864, 3.258], [1.614, 0.932, 3.91], [1.614, 0.932, 0.652], [0.0, 1.864, 6.516], [0.0, 1.864, 8.471], [1.614, 0.932, 9.123], [1.614, 0.932, 5.865], [-1.614, 4.661, 1.303], [-1.614, 4.661, 3.258], [0.0, 3.729, 3.91], [0.0, 3.729, 0.652], [-1.614, 4.661, 6.516], [-1.614, 4.661, 8.471], [0.0, 3.729, 9.123], [0.0, 3.729, 5.865], [3.229, 1.864, 1.303], [3.229, 1.864, 3.258], [4.844, 0.932, 3.91], [4.844, 0.932, 0.652], [3.229, 1.864, 6.516], [3.229, 1.864, 8.471], [4.844, 0.932, 9.123], [4.844, 0.932, 5.865], [1.614, 4.661, 1.303], [1.614, 4.661, 3.258], [3.229, 3.729, 3.91], [3.229, 3.729, 0.652], [1.614, 4.661, 6.516], [1.614, 4.661, 8.471], [3.229, 3.729, 9.123], [3.229, 3.729, 5.865]]}, "structure_after_relaxing": {"cell_A": [[6.458, 0.0, 0.0], [-3.229, 5.593, 0.0], [0.0, 0.0, 10.413]], "symbols": ["Mg", "O", "Zn", "O", "Zn", "O", "Zn", "O", "Zn", "O", "Zn", "O", "Zn", "O", "Zn", "O", "Zn", "O", "Zn", "O", "Zn", "O", "Zn", "O", "Zn", "O", "Zn", "O", "Zn", "O", "Zn", "O"], "positions_A": [[0.0, 1.864, 1.276], [-0.0, 1.864, 3.242], [1.607, 0.936, 3.896], [1.608, 0.936, 0.664], [0.0, 1.864, 6.508], [0.0, 1.864, 8.485], [1.622, 0.928, 9.102], [1.612, 0.933, 5.871], [-1.606, 4.666, 1.288], [-1.612, 4.662, 3.267], [-0.0, 3.72, 3.896], [0.0, 3.72, 0.664], [-1.615, 4.66, 6.495], [-1.616, 4.66, 8.47], [-0.0, 3.737, 9.102], [0.0, 3.726, 5.871], [3.229, 1.854, 1.288], [3.229, 1.862, 3.267], [4.851, 0.936, 3.896], [4.851, 0.936, 0.664], [3.229, 1.865, 6.495], [3.229, 1.866, 8.47], [4.836, 0.928, 9.102], [4.846, 0.933, 5.871], [1.606, 4.666, 1.288], [1.612, 4.662, 3.267], [3.229, 3.729, 3.889], [3.229, 3.729, 0.668], [1.615, 4.66, 6.495], [1.616, 4.66, 8.47], [3.229, 3.729, 9.105], [3.229, 3.729, 5.866]]}}, "second_layer": {"material": "Mg0.25Zn0.75O", "cell": "one special quasirandom structure of 32 atoms", "unstrained_a_by_Vegards_law_A": 3.23, "mean_strain_in_plane_percent": -0.03, "strain_along_growth_axis_percent": -0.32, "mean_tensile_stress_in_plane_GPa": -0.6, "mean_bond_lengths_A": {"Mg–O": 1.957, "Zn–O": 1.971}, "band_gap_eV": {"HSE06": 3.052, "HSE06 with spin–orbit coupling": 3.037}, "HSE06_valleys_above_conduction_edge_eV": {"Γ": [0.0], "U": [4.53, 4.57, 4.56], "M": [5.15, 5.17, 5.17], "K": [6.23]}, "r2SCAN_splitting_of_top_two_valence_bands_by_strain_and_the_cells_low_symmetry_eV": 0.036, "structure_before_relaxing": {"cell_A": [[6.458, 0.0, 0.0], [-3.229, 5.593, 0.0], [0.0, 0.0, 10.422]], "symbols": ["Mg", "O", "Zn", "O", "Zn", "O", "Zn", "O", "Zn", "O", "Mg", "O", "Zn", "O", "Zn", "O", "Zn", "O", "Zn", "O", "Mg", "O", "Zn", "O", "Zn", "O", "Zn", "O", "Mg", "O", "Zn", "O"], "positions_A": [[0.0, 1.864, 1.303], [0.0, 1.864, 3.257], [1.614, 0.932, 3.908], [1.614, 0.932, 0.651], [0.0, 1.864, 6.514], [0.0, 1.864, 8.468], [1.614, 0.932, 9.119], [1.614, 0.932, 5.862], [-1.614, 4.661, 1.303], [-1.614, 4.661, 3.257], [0.0, 3.729, 3.908], [0.0, 3.729, 0.651], [-1.614, 4.661, 6.514], [-1.614, 4.661, 8.468], [0.0, 3.729, 9.119], [0.0, 3.729, 5.862], [3.229, 1.864, 1.303], [3.229, 1.864, 3.257], [4.844, 0.932, 3.908], [4.844, 0.932, 0.651], [3.229, 1.864, 6.514], [3.229, 1.864, 8.468], [4.844, 0.932, 9.119], [4.844, 0.932, 5.862], [1.614, 4.661, 1.303], [1.614, 4.661, 3.257], [3.229, 3.729, 3.908], [3.229, 3.729, 0.651], [1.614, 4.661, 6.514], [1.614, 4.661, 8.468], [3.229, 3.729, 9.119], [3.229, 3.729, 5.862]]}, "structure_after_relaxing": {"cell_A": [[6.458, 0.0, 0.0], [-3.229, 5.593, 0.0], [0.0, 0.0, 10.386]], "symbols": ["Mg", "O", "Zn", "O", "Zn", "O", "Zn", "O", "Zn", "O", "Mg", "O", "Zn", "O", "Zn", "O", "Zn", "O", "Zn", "O", "Mg", "O", "Zn", "O", "Zn", "O", "Zn", "O", "Mg", "O", "Zn", "O"], "positions_A": [[0.001, 1.861, 1.27], [0.0, 1.881, 3.234], [1.591, 0.932, 3.886], [1.61, 0.937, 0.662], [-0.012, 1.868, 6.482], [-0.001, 1.864, 8.468], [1.627, 0.927, 9.073], [1.613, 0.934, 5.865], [-1.611, 4.669, 1.281], [-1.606, 4.662, 3.26], [-0.004, 3.727, 3.877], [0.004, 3.723, 0.677], [-1.62, 4.648, 6.47], [-1.614, 4.653, 8.453], [0.01, 3.739, 9.085], [0.01, 3.733, 5.841], [3.229, 1.851, 1.296], [3.227, 1.863, 3.277], [4.866, 0.94, 3.887], [4.849, 0.937, 0.666], [3.23, 1.865, 6.458], [3.23, 1.861, 8.425], [4.832, 0.923, 9.079], [4.836, 0.927, 5.865], [1.616, 4.67, 1.292], [1.606, 4.662, 3.274], [3.234, 3.743, 3.881], [3.229, 3.724, 0.67], [1.617, 4.662, 6.466], [1.619, 4.657, 8.432], [3.226, 3.717, 9.082], [3.218, 3.722, 5.861]]}}, "superlattice_before_relaxing": {"cell_A": [[6.458, 0.0, 0.0], [-3.229, 5.593, 0.0], [0.0, 0.0, 31.199]], "symbols": ["Mg", "O", "Zn", "O", "Zn", "O", "Zn", "O", "Zn", "O", "Zn", "O", "Zn", "O", "Zn", "O", "Zn", "O", "Zn", "O", "Zn", "O", "Zn", "O", "Zn", "O", "Zn", "O", "Zn", "O", "Zn", "O", "Mg", "O", "Zn", "O", "Zn", "O", "Zn", "O", "Zn", "O", "Zn", "O", "Zn", "O", "Zn", "O", "Mg", "O", "Zn", "O", "Zn", "O", "Zn", "O", "Zn", "O", "Mg", "O", "Zn", "O", "Zn", "O", "Zn", "O", "Zn", "O", "Mg", "O", "Zn", "O", "Zn", "O", "Zn", "O", "Mg", "O", "Zn", "O", "Mg", "O", "Zn", "O", "Zn", "O", "Mg", "O", "Zn", "O", "Zn", "O", "Zn", "O", "Zn", "O"], "positions_A": [[0.0, 1.864, 1.276], [-0.0, 1.864, 3.242], [1.607, 0.936, 3.896], [1.608, 0.936, 0.664], [0.0, 1.864, 6.508], [0.0, 1.864, 8.485], [1.622, 0.928, 9.102], [1.612, 0.933, 5.871], [-1.606, 4.666, 1.288], [-1.612, 4.662, 3.267], [-0.0, 3.72, 3.896], [0.0, 3.72, 0.664], [-1.615, 4.66, 6.495], [-1.616, 4.66, 8.47], [-0.0, 3.737, 9.102], [0.0, 3.726, 5.871], [3.229, 1.854, 1.288], [3.229, 1.862, 3.267], [4.851, 0.936, 3.896], [4.851, 0.936, 0.664], [3.229, 1.865, 6.495], [3.229, 1.866, 8.47], [4.836, 0.928, 9.102], [4.846, 0.933, 5.871], [1.606, 4.666, 1.288], [1.612, 4.662, 3.267], [3.229, 3.729, 3.889], [3.229, 3.729, 0.668], [1.615, 4.66, 6.495], [1.616, 4.66, 8.47], [3.229, 3.729, 9.105], [3.229, 3.729, 5.866], [0.0, 1.864, 11.689], [-0.0, 1.864, 13.655], [1.607, 0.936, 14.309], [1.608, 0.936, 11.077], [-1.606, 4.666, 11.701], [-1.612, 4.662, 13.68], [-0.0, 3.72, 14.309], [0.0, 3.72, 11.077], [3.229, 1.854, 11.701], [3.229, 1.862, 13.68], [4.851, 0.936, 14.309], [4.851, 0.936, 11.077], [1.606, 4.666, 11.701], [1.612, 4.662, 13.68], [3.229, 3.729, 14.302], [3.229, 3.729, 11.081], [0.001, 1.861, 16.89], [0.0, 1.881, 18.853], [1.591, 0.932, 19.506], [1.61, 0.937, 16.282], [-0.012, 1.868, 22.102], [-0.001, 1.864, 24.088], [1.627, 0.927, 24.693], [1.613, 0.934, 21.484], [-1.611, 4.669, 16.901], [-1.606, 4.662, 18.88], [-0.004, 3.727, 19.496], [0.004, 3.723, 16.297], [-1.62, 4.648, 22.09], [-1.614, 4.653, 24.073], [0.01, 3.739, 24.705], [0.01, 3.733, 21.46], [3.229, 1.851, 16.915], [3.227, 1.863, 18.897], [4.866, 0.94, 19.507], [4.849, 0.937, 16.286], [3.23, 1.865, 22.077], [3.23, 1.861, 24.045], [4.832, 0.923, 24.699], [4.836, 0.927, 21.484], [1.616, 4.67, 16.912], [1.606, 4.662, 18.893], [3.234, 3.743, 19.501], [3.229, 3.724, 16.29], [1.617, 4.662, 22.085], [1.619, 4.657, 24.052], [3.226, 3.717, 24.701], [3.218, 3.722, 21.48], [0.001, 1.861, 27.276], [0.0, 1.881, 29.24], [1.591, 0.932, 29.892], [1.61, 0.937, 26.668], [-1.611, 4.669, 27.287], [-1.606, 4.662, 29.266], [-0.004, 3.727, 29.883], [0.004, 3.723, 26.683], [3.229, 1.851, 27.302], [3.227, 1.863, 29.283], [4.866, 0.94, 29.894], [4.849, 0.937, 26.672], [1.616, 4.67, 27.298], [1.606, 4.662, 29.28], [3.234, 3.743, 29.887], [3.229, 3.724, 26.676]]}, "superlattice_after_relaxing": {"cell_A": [[6.458, 0.0, 0.0], [-3.229, 5.593, 0.0], [0.0, 0.0, 31.199]], "symbols": ["Mg", "O", "Zn", "O", "Zn", "O", "Zn", "O", "Zn", "O", "Zn", "O", "Zn", "O", "Zn", "O", "Zn", "O", "Zn", "O", "Zn", "O", "Zn", "O", "Zn", "O", "Zn", "O", "Zn", "O", "Zn", "O", "Mg", "O", "Zn", "O", "Zn", "O", "Zn", "O", "Zn", "O", "Zn", "O", "Zn", "O", "Zn", "O", "Mg", "O", "Zn", "O", "Zn", "O", "Zn", "O", "Zn", "O", "Mg", "O", "Zn", "O", "Zn", "O", "Zn", "O", "Zn", "O", "Mg", "O", "Zn", "O", "Zn", "O", "Zn", "O", "Mg", "O", "Zn", "O", "Mg", "O", "Zn", "O", "Zn", "O", "Mg", "O", "Zn", "O", "Zn", "O", "Zn", "O", "Zn", "O"], "positions_A": [[0.001, 1.867, 1.287], [-0.002, 1.86, 3.244], [1.607, 0.93, 3.89], [1.601, 0.938, 0.664], [-0.004, 1.857, 6.508], [-0.005, 1.857, 8.488], [1.616, 0.921, 9.106], [1.608, 0.927, 5.868], [-1.598, 4.66, 1.279], [-1.613, 4.657, 3.26], [-0.002, 3.716, 3.892], [0.001, 3.709, 0.639], [-1.619, 4.653, 6.491], [-1.62, 4.653, 8.471], [-0.005, 3.729, 9.106], [-0.004, 3.718, 5.869], [3.229, 1.854, 1.276], [3.227, 1.857, 3.258], [4.847, 0.93, 3.89], [4.859, 0.939, 0.665], [3.225, 1.858, 6.491], [3.224, 1.858, 8.471], [4.832, 0.921, 9.106], [4.842, 0.927, 5.868], [1.599, 4.661, 1.278], [1.609, 4.657, 3.26], [3.227, 3.724, 3.88], [3.23, 3.731, 0.663], [1.612, 4.653, 6.491], [1.61, 4.653, 8.471], [3.224, 3.721, 9.105], [3.225, 3.722, 5.86], [-0.005, 1.859, 11.708], [-0.005, 1.862, 13.675], [1.611, 0.93, 14.316], [1.597, 0.932, 11.086], [-1.61, 4.659, 11.704], [-1.617, 4.656, 13.688], [-0.003, 3.724, 14.326], [-0.005, 3.709, 11.086], [3.224, 1.848, 11.7], [3.225, 1.859, 13.682], [4.838, 0.929, 14.319], [4.851, 0.933, 11.086], [1.601, 4.66, 11.703], [1.608, 4.657, 13.686], [3.224, 3.723, 14.312], [3.224, 3.723, 11.084], [-0.003, 1.859, 16.905], [-0.002, 1.89, 18.861], [1.59, 0.938, 19.51], [1.602, 0.941, 16.29], [-0.005, 1.878, 22.099], [0.006, 1.87, 24.082], [1.632, 0.932, 24.688], [1.623, 0.944, 21.487], [-1.614, 4.669, 16.905], [-1.605, 4.666, 18.885], [-0.007, 3.733, 19.504], [-0.001, 3.715, 16.305], [-1.611, 4.655, 22.086], [-1.605, 4.657, 24.068], [0.017, 3.742, 24.704], [0.022, 3.744, 21.461], [3.226, 1.854, 16.92], [3.227, 1.868, 18.9], [4.865, 0.943, 19.512], [4.85, 0.938, 16.294], [3.239, 1.873, 22.076], [3.237, 1.864, 24.037], [4.839, 0.928, 24.693], [4.84, 0.932, 21.489], [1.61, 4.669, 16.918], [1.6, 4.664, 18.9], [3.234, 3.749, 19.504], [3.225, 3.726, 16.292], [1.628, 4.67, 22.089], [1.626, 4.661, 24.048], [3.233, 3.72, 24.692], [3.222, 3.727, 21.483], [0.007, 1.863, 27.284], [0.004, 1.897, 29.247], [1.605, 0.942, 29.885], [1.61, 0.943, 26.664], [-1.606, 4.673, 27.284], [-1.601, 4.669, 29.264], [0.004, 3.748, 29.88], [0.009, 3.721, 26.683], [3.234, 1.857, 27.288], [3.232, 1.874, 29.265], [4.859, 0.944, 29.886], [4.86, 0.944, 26.666], [1.621, 4.674, 27.288], [1.61, 4.67, 29.266], [3.233, 3.748, 29.881], [3.235, 3.729, 26.665]]}, "run_times": ["r²SCAN+rVV10 relaxation of a strained layer in VASP, 2 runs (32 atoms): 1,519 to 2,848 s each on 16 vCPUs (AMD EPYC, Intel Xeon).", "r²SCAN and HSE06 levels of a strained layer in VASP, 2 runs (32 atoms): 4,222 to 4,718 s each on 16 vCPUs (AMD EPYC).", "r²SCAN levels of a strained layer, without and with spin–orbit coupling, in VASP, 2 runs (32 atoms): 1,049 to 1,235 s each on 16 vCPUs (AMD EPYC).", "r²SCAN relaxation of the superlattice in VASP, 2 runs (96 atoms): 1,261 to 1,359 s each on 60 vCPUs (AMD EPYC)."]}